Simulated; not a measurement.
{"formula": "Pd6PtBi", "space_group": "P4/mmm", "property": "Bader charges", "method": {"name": "r²SCAN, with Bader's analysis of the density", "program": "our DFT code", "known_error": "In our tests on over 100 crystals, our DFT code's and VASP's mean charges of an element differed by 0.01 e in the median, and by about 0.3 e at most, in perchlorates, where our DFT code's match a calculation with all the electrons."}, "notes": ["A Bader charge is not an oxidation state: in a salt it's usually smaller, and in an alloy it also counts how the atoms share the space.", "Our own script averages the atoms' charges, and gives any maximum of the density on a bond between two like atoms of a non-metal or metalloid to those atoms.", "Electrons between the atoms, as in an electride, count as an atom's unless the density has a maximum there.", "The values leave out spin–orbit coupling."], "values": {"mean_charges_e": {"Pd": -0.08, "Pt": -0.28, "Bi": 0.74}, "mean_basin_volumes_Å3": {"Pd": 15.4, "Pt": 17.6, "Bi": 17.8}}, "structure": {"cell": {"a": 5.629, "c": 4.043}, "sites": [["Pd", "2e", 0, 0.5, 0.5], ["Pd", "4j", 0.2443, 0.2443, 0], ["Pt", "1b", 0, 0, 0.5], ["Bi", "1d", 0.5, 0.5, 0.5]], "relaxed_in": "r²SCAN", "starting_structure": "a calculated one from the Alexandria database"}, "ground_state": {"method": "r²SCAN", "program": "our DFT code", "energy_above_hull_meV_per_atom": 21, "magnetic_order": "none"}, "run_times": {"this_property": ["Our DFT code, r²SCAN single point with Bader charges (8 atoms, 686 k-points): 23 s on 4 vCPUs (AMD EPYC)."]}}